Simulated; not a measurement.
{"capacitor": "A film of polar (Pca2₁) ZrO₂ (001), 8 cation planes thick, at the polar bulk's lattice, between Pt(110) electrodes, polarised upwards, with one O moved from the film's outermost layer into the electrode at the top face", "model": "It's a periodic stack at 0 K, which starts as one domain with abrupt, coherent interfaces, though the search may move their outermost anions. One slab of the electrode joins the film's top to the next image's bottom, which shorts the capacitor. The cell's area is 80.0 Å², each plane has 6 of the film's cations, and the electrodes are strained onto it. Unless a change is named, the film starts stoichiometric, with each face ending in half of a plane of O, one for each outermost cation. Polarisation is counted from the cubic fluorite's, with every O kept between its two planes of cations.", "method": "Plane-wave PAW DFT in VASP 6.6.1 at 520 eV, with 2 irreducible k-points, Gaussian smearing of 0.15 eV and no spin. For each face the learned potential PET-MAD proposed structures, from a basin-hopping search of the registry and the outermost atoms' places, at one orientation of the electrode. Where it found several low ones, they were ranked by three DFT steps each, in a film of 6 cation planes whose middle was held as in the bulk. The whole stack's atoms and its third cell vector were then relaxed in r²SCAN+rVV10, with PET-MAD proposing the steps. Every other method is a single point on that structure. In that relaxed stack PET-MAD tried 18 anions to take and 24 places for the atom. After three DFT steps its best starts had 0.00 eV and 0.35 eV over the one that was relaxed in r²SCAN+rVV10, as a neutral cell. The defect repeats every 80 Å² (1.3×10¹⁴ cm⁻²), with its nearest image 5.3 Å away. A defect can trade electrons with the electrodes, and a charged one is then a sheet of charge, which can cost more than a dilute one would. No atom enters or leaves the cell. Where atoms took each other's sites, the defect is given where it ended. The emptied site is carried with the cation planes beside it. The bands' shifts are those of the electrostatic potential at the cations. A barrier is the distance from the Fermi level to the film's band edge, extrapolated to its outermost cations along the straight line of the electrostatic potential at its middle's atoms, whose slope is the field. In a polar (001) fluorite that line is fitted with a tail from each face, which falls to 31% a plane, so its field is the one that the middle would have without the faces' distortions. r²SCAN+rVV10's edges are those of a crystal that repeats the film's middle, on a Γ-centred mesh and without spin–orbit coupling. A layer's offset is null where it lacks a fifth or more of the bulk's anions. The outermost layer has the O on both sides of the outermost cations.", "known_errors": "Against measurements of which electrode takes more oxygen from Hf₀.₅Zr₀.₅O₂, three of four pairs are in the right order, which just misses our mark. TiN rightly comes before RuO₂, Mo and Pt, but W wrongly comes after Pt, by 0.3 eV (9%). Faces of nearly the same energy can have very different barriers, and the search can miss a lower one. Between HfO₂, Hf₀.₅Zr₀.₅O₂ and ZrO₂ on one electrode, beyond the usual shift between those films, 30% of the barriers differed by over 0.25 eV (14% of their mean), and the worst by 2.5 eV, which can reverse the change on switching. So such a difference may come from the face that was found, and not from the film or electrode.", "numerical_checks": "The relaxation took 5 DFT points, and left a largest force of 0.022 eV/Å. A single point with spin ended with no moment over 0.05 µB.", "doubts": ["The electrode is strained by up to 5.3%.", "Some of these results are doubtful; see the notes after them."], "the_film's_bulk": {"lattice": "stress-free", "atoms_in_its_cell": 12, "that_cell's_r²SCAN+rVV10_edges_A": [5.269, 5.059, 5.081], "angles_deg": [90.0, 90.0, 90.0], "gaps_eV": {"r²SCAN+rVV10": 4.39, "PBEsol": 3.83, "LDA": 3.79, "RPBE": 3.93, "TASK": 5.1, "HSE06": 5.53}, "the_polar_phase's_r²SCAN+rVV10_polarisation_across_the_film_uC_per_cm2": 54.3, "its_PBEsol_optical_permittivity": 5.43}, "the_electrodes": {"crystal": "fcc Pt", "face": "Pt(110)", "r²SCAN+rVV10_bulk_a_b_c_A": [3.935, 3.935, 3.935], "principal_strains_to_fit_the_film_percent": [-3.6, -5.3], "atomic_planes": 7, "atoms_in_its_first_plane": {"Pt": 8}}, "energy_to_make_it_eV": {"r²SCAN+rVV10": 3.08, "PBEsol": 2.93, "LDA": 2.88, "RPBE": 3.15, "the_methods_agree_in_sign": "yes", "PBEsol_on_a_finer_k-mesh": 2.96}, "without_the_defect": {"outcome": "It stays polar, with 115% of the bulk's polarisation across its middle.", "r²SCAN+rVV10_barriers_at_the_bottom_and_top_eV": {"for_electrons": [2.3, 3.09], "for_holes": [2.1, 1.32]}, "r²SCAN+rVV10_upward_field_MV_per_cm": 4.5}, "r²SCAN+rVV10_surroundings": {"the_emptied_site": {"height_above_the_bottom_cation_plane_A": 18.14, "its_nearest_atoms_before_A": "Zr 2.05; Zr 2.06; Pt 2.18; O 2.80; O 2.82; O 2.85; O 2.85; O 2.93", "and_after_A": "Pt 1.74; Zr 1.94; Zr 2.08; O 2.16; Pt 2.21; O 2.82; O 2.84; O 2.94"}, "the_moved_or_added_atom": {"height_above_the_bottom_cation_plane_A": 21.81, "its_nearest_atoms_A": "Pt 2.01; Pt 2.05; Pt 2.12; Pt 2.73; Pt 2.81; Pt 2.99", "Bader_charge_e": -0.74, "depth_past_the_electrode's_first_plane_of_metal_A": 1.97}, "electrons_that_the_electrode's_own_atoms_gain_at_the_bottom_and_top_by_Bader": [0.0, 0.27], "how_those_atoms_are_counted": "Some like atoms of neighbouring planes overlap in height. ", "cation_planes_from_the_bottom": {"height_A": [0.0, 2.52, 5.06, 7.59, 10.12, 12.64, 15.13, 17.51], "cations'_offset_above_their_layer's_anions_A": [null, 0.33, 0.33, 0.33, 0.34, 0.35, 0.36, null], "that_offset_in_the_bulk_A": [0.29, 0.29, 0.29, 0.29, 0.29, 0.29, 0.29, 0.29], "states_at_the_Fermi_level_per_eV_and_cation": [0.028, 0.002, 0.00012, 9.8e-06, 1.8e-05, 0.00026, 0.0031, 0.039], "cations'_mean_Bader_charge_e": [2.62, 2.68, 2.68, 2.68, 2.68, 2.68, 2.67, 2.48], "that_offset_without_the_defect_A": [null, 0.32, 0.33, 0.33, 0.34, 0.34, 0.36, null], "the_defect's_shift_of_the_bands_against_the_Fermi_level_eV": [0.01, 0.01, 0.01, 0.01, 0.01, -0.01, -0.06, -0.09]}}, "r²SCAN+rVV10_structure": {"formula": "O96Zr48Pt56", "cell_A": [[5.269, 0.0, 0.0], [0.0, 15.177, 0.0], [0.644, -2.309, 31.783]], "only_these_atoms_are_printed": "those within 4.5 Å of the defect", "the_emptied_site_x_y_z_A": [1.93, 1.73, 18.14], "atoms_x_y_z_A": "Zr 2.46 2.73 15.03; Zr 5.12 15.00 15.18; O 3.40 0.90 15.42; O 1.11 1.44 16.16; O 3.95 3.39 16.46; O 1.28 3.92 16.47; O 3.85 13.67 16.49; O 1.28 14.00 16.51; Zr 2.63 0.18 17.19; Zr 2.79 5.02 17.44; O 4.63 0.65 17.63; Zr 0.08 2.58 17.71; Pt 2.97 2.35 19.39; Pt 4.18 15.11 19.58; Pt 1.52 0.24 19.71; Pt 1.58 4.50 19.81; Pt 4.24 4.60 19.82; Pt 0.02 2.34 20.74; Pt 2.97 6.50 21.12; Pt 0.34 6.46 21.13; Pt 3.12 14.22 21.79; O 1.72 2.52 21.81; Pt 0.48 14.16 21.82; Pt 4.47 4.42 22.62; Pt 1.84 4.44 22.72; Pt 4.47 1.02 23.01; Pt 1.83 0.97 23.14; Pt 3.13 2.87 24.48; Pt 0.47 2.87 24.50"}, "notes_on_the_results": {"doubts": ["In the capacitor that it's compared with, the top electrode's plane 1, counted from the film, rearranged, with atoms 0.4 Å (rms) from its crystal's sites.", "Atoms near the defect ended up to 2.0 Å from their sites, so the energy includes their moving, and it may be spread over several sites.", "Atoms of the film over 6 Å from the defect moved by up to 0.3 Å, so the energy includes a change in the film itself.", "At one face or both, the electrode's atoms moved by a median of up to 0.4 Å against the film, so the energy includes its sliding or rearranging."]}, "run_times": ["r²SCAN+rVV10 relaxation of the film's bulk crystal in VASP (12 atoms): 608 s on 32 vCPUs (AMD EPYC).", "r²SCAN+rVV10, PBEsol, LDA, RPBE, TASK band edges of the film's bulk crystal in VASP (12 atoms): 92 s on 32 vCPUs (AMD EPYC).", "HSE06 band edges of the film's bulk crystal in VASP (12 atoms): 2,387 s on 32 vCPUs (AMD EPYC).", "r²SCAN+rVV10 Berry phases and PBEsol optical permittivity of the film's bulk crystal in VASP (12 atoms): 736 s on 32 vCPUs (AMD EPYC).", "r²SCAN+rVV10 relaxation of an electrode's bulk crystal in VASP (4 atoms): 309 s on 16 vCPUs (AMD EPYC).", "search for an interface's structure with the learned potential PET-MAD, 2 runs (128 atoms): 667 to 677 s each on 32 vCPUs (Intel Xeon).", "first relaxation of a capacitor with the learned potential PET-MAD, 8 runs (164 to 200 atoms): 19 to 29 s each on 8 vCPUs (AMD EPYC).", "r²SCAN+rVV10 relaxation of a capacitor in VASP, with steps from PET-MAD, 11 runs (164 to 200 atoms): 1,741 to 5,411 s each on 32 vCPUs (AMD EPYC, Intel Xeon).", "search for a defect's site with the learned potential PET-MAD (200 atoms): 579 s on 32 vCPUs (AMD EPYC).", "r²SCAN+rVV10 single point of a capacitor in VASP, with Bader charges by critic2, 2 runs (200 atoms): 1,821 to 2,285 s each on 32 vCPUs (AMD EPYC, Intel Xeon).", "PBEsol, LDA, RPBE single points of a capacitor in VASP, 2 runs (200 atoms): 1,778 to 1,941 s each on 32 vCPUs (Intel Xeon).", "PBEsol single point of a capacitor in VASP, 2 runs (200 atoms): 1,873 to 2,175 s each on 32 vCPUs (AMD EPYC).", "r²SCAN+rVV10 single point of a capacitor with spin in VASP, 2 runs (200 atoms): 2,687 to 5,137 s each on 32 vCPUs (AMD EPYC, Intel Xeon).", "TASK single point of a capacitor in VASP (200 atoms): 1,879 s on 32 vCPUs (AMD EPYC).", "r²SCAN+rVV10 band edges and Berry phase of a crystal that repeats the film's middle in VASP (12 atoms): 104 s on 32 vCPUs (Intel Xeon)."]}